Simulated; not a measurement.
{"formula": "HgAl2S4", "space_group": "Fd-3m", "property": "band gap under pressure", "method": {"name": "r²SCAN, from cells of slightly less and more volume with the shape and atoms relaxed, at 0 K", "program": "dft", "known_error": "In our tests of r²SCAN on nine mostly stiff crystals without moments, the gap's dE/d ln V was on average 1.0 eV from the measured one and its dE/dP 7 meV per GPa, though a soft crystal's error per GPa can be many times that."}, "notes": ["The slopes leave out spin–orbit coupling, which can change them.", "The remaining notes are on the crystal's structure and ground state.", "A real form can lie above another if it is made at high pressure or temperature. DFT can also misrank two forms, as r²SCAN puts rutile above anatase, and hcp Co above bcc.", "The gap in r²SCAN is typically 20 to 30% too narrow, by our tests."], "caution": "Some of these results are doubtful; see the notes after them.", "structure": {"origin_choice": 2, "cell": {"a": 10.318}, "sites": [["Hg", "8a", 0.125, 0.125, 0.125], ["Al", "16d", 0.5, 0.5, 0.5], ["S", "32e", 0.265, 0.265, 0.265]], "relaxed_in": "r²SCAN", "starting_structure": "a calculated one from the Materials Project"}, "values": {"gap_slope_with_pressure_meV_per_GPa": null, "gap_slope_with_log_volume_eV": null, "least_direct_gap_slope_with_log_volume_eV": null, "hydrostatic_bulk_modulus_GPa": 88.1}, "ground_state": {"method": "r²SCAN", "program": "dft", "energy_above_hull_meV_per_atom": 19, "band_gap_eV": 1.75, "band_gap_with_spin_orbit_eV": 1.72, "magnetic_order": "none"}, "notes_on_the_results": {"notes": ["With 2% less and more volume (steps of 0.02 in ln V), and the shape and atoms relaxed, the pressure changes by +1.84 and −1.68 GPa, which is a bulk modulus of 88.1 GPa.", "The r²SCAN gap changes by +49 meV when squeezed and by −61 meV when stretched. Those make no single slope. The squeezed side alone gives a dE/d ln V of −2.46 eV and the stretched side −3.05, and neither counts as a result.", "The least direct gap changes by +49 meV when squeezed and by −61 meV when stretched. Those make no single slope. The squeezed side alone gives a dE/d ln V of −2.46 eV and the stretched side −3.05, and neither counts as a result.", "The remaining notes are on the crystal's structure and ground state.", "The crystal lies 19 meV per atom above another structure of this formula, a measured one (COD 1537365) in space group I-4."]}, "run_times": {"this_property": ["r²SCAN relaxation in a fixed cell, 3 runs (14 atoms, 5×5×5 k-mesh): from 9 s (1 step) to 14 s (3 steps) on 4 vCPUs (AMD EPYC), summing to 36 s.", "r²SCAN single point with band energies, 3 runs (14 atoms, bands at 8 k-points): from 6 s to 8 s (both of those: 4×4×4 k-mesh) on 4 vCPUs (AMD EPYC), summing to 21 s.", "Together these used 3.8 vCPU-minutes."]}}